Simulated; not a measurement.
{"formula": "Ti2Pt9Cu", "space_group": "P4/mmm", "property": "plasma frequency and Fermi velocity", "method": {"name": "r²SCAN", "program": "The DFT code and BoltzTraP2 26.3.1", "known_error": "In our tests on 28 metals, its plasma frequencies missed the measured ones by 13% in the median and were mostly too high, most of all in the magnets Fe and FeSn, at 1.7 and 2.6 times the measured."}, "notes": ["BoltzTraP2 interpolated the bands from 760 irreducible k-points. The sums over the Fermi surface are at 300 K, without spin–orbit coupling. The plasma frequency is Drude's, unscreened. All electrons are taken to have one mean free path λ, which isn't calculated. Correlations that make electrons heavier are left out."], "structure": {"cell": {"a": 3.904, "c": 11.676}, "sites": [["Ti", "2g", 0, 0, 0.3253], ["Pt", "1c", 0.5, 0.5, 0], ["Pt", "2e", 0, 0.5, 0.5], ["Pt", "2h", 0.5, 0.5, 0.3338], ["Pt", "4i", 0, 0.5, 0.1675], ["Cu", "1a", 0, 0, 0]], "relaxed_in": "r²SCAN", "starting_structure": "a calculated one from the Alexandria database"}, "values": {"plasma_frequency_eV": 4.19, "rms_fermi_velocity_1e5_m_per_s": 3.49, "resistivity_times_mean_free_path_1e-16_ohm_m2": 10.8, "lowest_plasma_frequency_eV": 3.81, "highest_plasma_frequency_eV": 4.37, "resistivity_times_mean_free_path_along_best_axis_1e-16_ohm_m2": 9.59, "resistivity_times_mean_free_path_along_worst_axis_1e-16_ohm_m2": 14.7}, "ground_state": {"method": "r²SCAN", "program": "dft", "energy_above_hull_meV_per_atom": 0, "magnetic_order": "none"}, "notes_on_the_results": {"notes": ["The plasma frequency is 4.37 eV in the ab plane and 3.81 along c, with a root mean square of 4.19. On their own k-mesh, these sums have 0.82 states per eV and atom at the Fermi level.", "The resistivity times λ is 9.59 × 10⁻¹⁶ Ω m² in the ab plane and 14.7 along c, with a harmonic mean of 10.8."]}, "run_times": {"this_property": ["r²SCAN single point with band energies (12 atoms, 256 k-points, bands at 56 k-points): 23 s on 4 vCPUs (AMD EPYC).", "r²SCAN single point with band energies, 6 runs (12 atoms, 256 k-points): from 13 s (bands at 300 k-points) to 25 s (bands at 320 k-points) on 16 vCPUs (AMD EPYC), summing to 2.0 min.", "BoltzTraP2, band interpolation and Boltzmann transport, 4 runs (12 atoms): from 4 s (9 bands, 56 irreducible k-points) to 10 s (10 bands, 760 irreducible k-points) on 4 vCPUs (AMD EPYC), summing to 25 s.", "Together these used 35 vCPU-minutes."]}}